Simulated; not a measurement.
{"material": "amorphous Sn₃₈Ga₂₆In₂₀Zn₁₆ oxide", "nominal_atomic_percent": {"Ga": 9.96, "In": 7.66, "O": 61.69, "Sn": 14.56, "Zn": 6.13}, "how_its_cells_were_made": "The learned potential PET-MAD-S 1.6 cooled 6 melts of about 102 atoms (starting temperature 3400 to 3800 K) at 74 to 83 K/ps, with its pressure corrected to DFT's, to 45% of their starting temperature, and then to 300 K in a few ps. VASP, in r²SCAN+rVV10 without spin, then relaxed each glass's atoms and volume at 0 K. Springs kept the hot anions from pairing. So fast a quench leaves more disorder than a real glass has, and the composition may really crystallise or unmix.", "cell": "Number 1 of 6. One cell's values scatter about the glass's.", "atoms_in_the_cell": {"Ga": 10, "In": 8, "O": 63, "Sn": 15, "Zn": 6}, "structure": {"method": "A learned potential's quench, last relaxed in r²SCAN+rVV10 by our DFT code.", "cubic_cell_side_angstrom": 10.813, "positions_angstrom": {"Ga": [[6.49, 5.26, 0.62], [1.98, 0.89, 0.43], [5.39, 10.75, 4.35], [6.67, 10.04, 0.65], [4.69, 5.37, 8.41], [10.46, 3.28, 4.17], [1.79, 3.52, 1.45], [2.94, 9.89, 6.67], [9.53, 4.55, 1.72], [9.36, 7.97, 7.47]], "In": [[3.8, 6.83, 5.06], [2.63, 0.92, 3.96], [10.14, 2.28, 9.8], [10.72, 1.04, 6.3], [7.33, 2.12, 0.46], [8.43, 9.31, 4.84], [9.63, 9.45, 10.14], [2.46, 3.83, 5.59]], "O": [[4.74, 9.06, 9.42], [6.23, 3.68, 10.52], [9.41, 1.77, 3.37], [5.9, 5.66, 2.32], [7.59, 8.86, 7.06], [4.35, 0.08, 2.86], [6.52, 1.3, 4.9], [9.25, 2.97, 0.77], [6.0, 6.57, 7.78], [1.94, 9.66, 3.07], [9.99, 8.26, 5.75], [1.78, 8.59, 7.69], [7.39, 9.55, 9.82], [9.55, 2.94, 5.93], [5.71, 0.73, 0.07], [1.32, 4.44, 7.58], [8.19, 7.86, 3.29], [6.47, 3.84, 4.99], [3.46, 4.29, 1.34], [10.68, 6.51, 7.96], [8.4, 1.22, 9.42], [9.87, 9.07, 1.32], [3.32, 2.52, 7.08], [8.66, 7.47, 9.24], [4.08, 8.51, 6.32], [1.21, 3.09, 10.53], [5.97, 6.65, 5.08], [0.62, 1.8, 8.18], [0.09, 0.56, 0.37], [0.44, 4.76, 5.17], [8.61, 5.85, 6.63], [9.53, 4.15, 8.83], [8.33, 5.56, 0.6], [3.08, 5.14, 4.0], [4.02, 2.74, 4.48], [8.88, 4.29, 3.46], [1.13, 2.18, 4.82], [6.36, 9.27, 4.55], [2.7, 7.56, 1.07], [7.94, 0.27, 1.53], [2.91, 6.77, 9.23], [0.47, 4.18, 2.53], [3.33, 1.71, 10.07], [1.73, 7.2, 5.43], [3.52, 5.59, 6.8], [8.76, 0.33, 6.14], [0.4, 7.33, 3.11], [2.96, 10.66, 8.36], [1.44, 10.41, 5.64], [2.91, 10.1, 0.33], [4.07, 0.36, 5.62], [2.06, 1.77, 2.04], [6.38, 2.81, 2.28], [3.59, 4.29, 9.42], [5.71, 8.76, 1.47], [9.77, 9.79, 8.17], [10.17, 10.13, 3.87], [5.71, 3.93, 7.41], [0.76, 8.48, 10.18], [4.31, 7.84, 3.36], [5.41, 6.27, 10.29], [0.06, 5.92, 0.54], [5.96, 0.82, 7.74]], "Sn": [[7.9, 10.75, 7.92], [3.67, 9.15, 2.03], [4.69, 0.28, 9.24], [10.15, 4.6, 6.9], [0.66, 7.76, 1.22], [5.17, 2.29, 6.18], [7.6, 2.7, 3.8], [2.24, 2.96, 8.71], [2.67, 8.78, 9.5], [9.61, 5.87, 9.81], [0.74, 8.77, 4.55], [6.31, 7.49, 3.15], [1.85, 6.6, 7.47], [6.77, 5.29, 6.32], [9.84, 0.19, 2.13]], "Zn": [[6.37, 7.8, 9.37], [1.26, 5.78, 3.72], [5.91, 8.29, 6.46], [3.54, 5.98, 0.2], [4.71, 4.13, 3.09], [4.45, 3.17, 0.03]]}}, "density": {"method": "The volume that VASP's r²SCAN+rVV10 gave after the learned potential's quench.", "known_error": "It was 4% from the measured density (root mean square) in 45 oxide glasses and dense films.", "g_per_cm3": 6.3}, "thermal_conductivity": {"method": "Calculated by the harmonic theory of Allen and Feldman, in r²SCAN+rVV10 without spin, by our plane-wave PAW DFT code. That relaxed the cell's atoms again at its volume, to 0.003 eV/Å, and found its force constants by perturbation theory, at 500 eV and Γ. They were interpolated to 4×4×4 wavevectors, with the long-ranged forces of the Born charges. A mode's diffusivity sums its couplings to the others by the heat flux, and we gave that sum's delta function a Gaussian's standard deviation of 1 meV, which is four spacings of the lower half of the modes. The modes have Bose–Einstein statistics, and the structure is frozen at every temperature. Anharmonicity, the long free paths of sound waves, any electrons' heat and a film's interfaces are left out.", "known_error": "It usually reads low, and it failed its check on films. For about 55 bulk oxide glasses at room temperature, it gave a median 0.8 of the measured value, and 0.65 to 1.1 for eight in ten. About a quarter of those were measured as diffusivities, which we multiplied by our own heat capacities. For 19 oxide and nitride films the median was 0.8 too, but that range was 0.5 to 1.6, and it predicted the changes between one laboratory's films no better than assuming none. In–Zn and In–Ga–Zn oxides read 0.45 to 0.75, and no oxide of Hf or Zr could be checked. Other temperatures are nearly unchecked, and the cold values can be much lower still, as Si₃N₄'s was at 100 K.", "cautions": ["Some of these results are doubtful; see the notes after them."], "at_300_k_w_per_m_k": 0.803, "along_x_y_and_z_at_300_k_w_per_m_k": [0.833, 0.748, 0.829], "by_temperature_w_per_m_k": {"100 K": 0.442, "150 K": 0.587, "200 K": 0.687, "250 K": 0.756, "300 K": 0.803, "400 K": 0.861, "500 K": 0.893, "600 K": 0.911}, "notes_on_the_results": {"cautions": ["In this cell, the Bragg reflections are near or over our limit for a glass, so there may be some crystalline order."]}}, "dielectric_response": {"method": "Perturbation theory in r²SCAN+rVV10 by our DFT code, on a shifted 2×2×2 mesh, with the ions' part from the harmonic modes at Γ. One soft mode can dominate that part in a cell.", "known_error": "These weren't themselves checked against measurements. In 356 oxide cells both constants were a median 2% above those of a method in VASP, whose static constant erred by about 25% against measured oxides. That one was 1.6 to 1.8 times too high for five of nine films with much La or Zr, and only 0.4 to 0.6 of the four highest measured constants, those of Nb₂O₅, SrTa₂O₆, LaLuO₃ and a bismuth borate.", "electronic_dielectric_constant": 4.19, "static_dielectric_constant": 15.5, "mean_born_charges_e": {"Ga": 3.02, "In": 3.27, "O": -2.06, "Sn": 4.01, "Zn": 2.26}}, "run_times": ["r²SCAN+rVV10 relaxation, perturbation theory with a field and Allen–Feldman sums in our DFT code (102 atoms): 534 s on 16 vCPUs (AMD EPYC)."]}